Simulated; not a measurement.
{"property": "core-level binding energies and their shifts (XPS)", "surface": "bare W(110)", "species": "What this step leaves on the surface.", "step": "Further dissociation, on bare W(110): first TiCl₄ dissociates at its bond to Cl; and in this step the fragment gives Cl to the face", "equation": "TiCl₃* → TiCl₂* + Cl*", "notation": "A star marks what is bound to the surface.", "molecules": ["TiCl₄, titanium tetrachloride"], "structure_from": "r²SCAN+rVV10 in our DFT code relaxed it, after a search with a learned potential. Nothing here shows that the step occurs, and the product may have lower forms.", "series": ["Core levels after a step on several surfaces: first TiCl₄ dissociates at its bond to Cl; and in this step the fragment gives Cl to the face, changing the surface", "Core levels after a step on bare W(110): first TiL₄ dissociates at its bond to L; and in this step the fragment gives L to the face, changing the ligand L", "Core levels after a step on bare W(110): TiCl₄ loses one Cl after another, the first as it arrives from the gas, changing the number of ligands already lost"], "slab": "The slab was cut from the bulk crystal, with 4 atomic layers. The lowest 2 are held at the bulk's places. Here its cell has 64 W, Ti and 4 Cl in all, on 1.13 nm², which makes 0.88 of the added species per nm².", "definition": "A binding energy is the energy that takes one electron out of that atom's core shell, with the other electrons relaxed and the nuclei held, as in the main line of an X-ray photoelectron spectrum (XPS). It counts from the Fermi level. For a shift from a gas, the clean face's work function is added. A shift is this line less the other, so that a positive one is a higher binding energy. Its initial-state part is the change in the depth of the shell's Kohn–Sham level without a hole, and its final-state part is the rest, which is negative where the hole is better screened. Satellites, multiplets and vibrations are left out.", "method": "Plane-wave PAW DFT in VASP 6.6.1, in r²SCAN, RPBE and PBEsol, all on that one structure, with a cutoff of 450 eV, real-space projectors, Gaussian smearing of 0.15 eV, a Γ-centred 3×3 mesh, and the Coulomb kernel cut off across the vacuum. The PAW files are W_sv_GW, Ti_sv and Cl_GW. Each energy is the difference of two self-consistent total energies, with and without the hole (ΔSCF). The hole is spherical and has no spin, and the rest of the core is frozen. The runs have no spin. The electron goes to the Fermi level. Our own classical correction, for a charge and its mirror image with the calculated dipole, takes out the repulsion of the hole's periodic images. Charges are Bader's, from critic2, and count the hole's own. They're only a rough guide to a shift, since a hole makes its atom's basin swell, and the border between two atoms of one element moves easily. So a species' gain of Bader electrons overstates what the hole draws from the slab, most of all where its atom is bonded to the surface. A bond here is a distance within about 0.4 Å of the sum of two covalent radii.", "scale": "The calculation gives only differences, so each functional is made to match one measured line of each element, which no shift depends on: Ti 2p3/2 at 453.8 eV from the Fermi level in titanium (as given by the X-Ray Data Booklet); Cl 2p3/2 at 207.39 eV in HCl gas (as given by Beach, 1985); W 4f7/2 at 31.4 eV from the Fermi level in tungsten (as given by the X-Ray Data Booklet).", "known_errors": "Our lab check was on faces of metals, clean and with atoms or small molecules. r²SCAN missed 19 measured shifts of the substrate's own top atoms by 0.07 eV on average, or 20% of their mean size (RPBE by 0.06 eV and PBEsol by 0.06 eV), and by 0.1 at most, and had the right sign in 15 of the 15 of 0.2 eV or more. It missed 34 binding energies by 0.20 eV on average, or 0.05% (RPBE by 0.26 eV and PBEsol by 0.27 eV), and by 0.7 at most. In a change of those from one species or surface to another it missed by 0.29 eV, or 23% of the changes' mean size. That met our own marks. It had no case like this one, with such a species on this sort of substrate, so these values' errors may be larger. A transition metal's own line in a compound is less sure: r²SCAN missed 6 measured shifts of Ti, Cr, Fe and Co between gases by 0.45 eV on average, or 18% (HSE06 by 0.30 eV). The scale of Ti is set in a metallic crystal, and carries over to other materials less well. On such scales r²SCAN's binding energies of gases were off from measurements by -0.1 to +0.1 eV for Sn, -1.2 to -0.3 eV for Ti, -1.1 to -0.3 eV for Cr, +0.3 to +0.4 eV for Fe and +0.2 to +0.9 eV for Co (at most 0.3%), and no other element was tested. A distance between such a line and another element's has that error too, and shifts between like compounds should be surer. On the molecules by which we chose the PAW files, r²SCAN's shifts differed on average from those of all-electron PySCF, whose whole core relaxes, by 0.09 eV for Ti (3%; 3 molecules; 0.10 eV in the final-state part alone), 0.09 eV for Cl (3%; 7 molecules; 0.03 eV in the final-state part alone) and 0.07 eV for W (1%; 4 molecules; 0.03 eV in the final-state part alone). In tests on Al, Cu or Ru, a line moved by 0.02 eV on average and 0.07 at most with the holes twice as far apart, at the same coverage (6 holes, in PBEsol); by 0.01 eV on average and 0.02 at most with a finer k-mesh (6 holes, in PBEsol); by 0.04 eV on average and 0.14 at most with a cutoff of 600 eV and exact projectors (6 holes, in r²SCAN). At the top of a tall species the holes' distance moved one by 0.11 eV. No thicker slab of a metal was tested. No shift of a surface species from a free molecule was checked against measurements, and such a one also has the error of the face's vacuum level. The lines are for this coverage, and include the field of the species in the other cells. In three PBEsol tests outside metals, a quarter of the coverage moved a line by 0.14 to 0.37 eV, or 14 to 27% of the species' change to the vacuum level. A line also depends on its structure: bonds 0.02 Å shorter moved one molecule's Hf 4f by 0.22 eV.", "substrate": {"about": "Its own lines are of a hole in a supercell of 64 atoms of the bulk crystal, at the slab's calculated lattice. The scales' crystals have lattices of their own, so even a pure metal's line can differ a little from the one that sets its scale.", "binding_energy_eV": {"W 4f7/2": {"r²SCAN": 31.39, "RPBE": 31.39, "PBEsol": 31.39}}, "clean_face's_work_function_eV": {"r²SCAN": 4.92, "RPBE": 4.68, "PBEsol": 4.92}, "work_function_with_the_species_in_r²SCAN_eV": 4.44}, "lines": [{"line": "Ti 2p3/2", "atom": "Ti1", "which_is": "Ti in Cl2Ti, bonded to 2 Cl, and to 4 W of the surface", "atoms_like_it_with_itself": 1, "bond_lengths_ang": {"Cl": [2.34, 2.34], "surface W": [2.63, 2.64, 2.96, 2.96]}, "height_over_the_clean_face's_outermost_heavy_atom_ang": 2.1, "doubt": "So cases with and without spin compare poorly.", "binding_energy_eV": {"RPBE": 453.95, "PBEsol": 453.95}, "shifts": [{"from": "free TiCl4's Ti bonded to 4 Cl", "eV": {"RPBE": -5.96, "PBEsol": -5.68}, "initial-state_part_in_r²SCAN_eV": -2.51, "final-state_part_in_r²SCAN_eV": -3.59}], "in_r²SCAN": {"bader_charge_without_and_with_the_hole_e": [1.26, 0.89], "species'_gain_of_bader_electrons_with_the_hole": 1.31, "correction_for_the_hole's_images_already_included_eV": 0.0}}, {"line": "Cl 2p3/2", "atom": "Cl2", "which_is": "Cl, bonded to 3 W of the surface", "atoms_like_it_with_itself": 2, "bond_lengths_ang": {"surface W": [2.48, 2.59, 2.6]}, "height_over_the_clean_face's_outermost_heavy_atom_ang": 1.9, "binding_energy_eV": {"r²SCAN": 199.5, "RPBE": 199.55, "PBEsol": 199.58}, "shifts": [{"from": "free TiCl4's Cl bonded to Ti", "eV": {"r²SCAN": -1.61, "RPBE": -1.69, "PBEsol": -1.53}, "initial-state_part_in_r²SCAN_eV": 1.12, "final-state_part_in_r²SCAN_eV": -2.73}], "in_r²SCAN": {"bader_charge_without_and_with_the_hole_e": [-0.63, -0.12], "species'_gain_of_bader_electrons_with_the_hole": 0.54, "correction_for_the_hole's_images_already_included_eV": 0.0}}, {"line": "Cl 2p3/2", "atom": "Cl3", "which_is": "Cl in Cl2Ti, bonded to Ti, and to W of the surface", "atoms_like_it_with_itself": 2, "bond_lengths_ang": {"Ti": [2.34], "surface W": [2.57]}, "height_over_the_clean_face's_outermost_heavy_atom_ang": 2.7, "binding_energy_eV": {"r²SCAN": 198.9, "RPBE": 198.94, "PBEsol": 198.96}, "shifts": [{"from": "free TiCl4's Cl bonded to Ti", "eV": {"r²SCAN": -2.21, "RPBE": -2.29, "PBEsol": -2.15}, "initial-state_part_in_r²SCAN_eV": 0.12, "final-state_part_in_r²SCAN_eV": -2.33}], "in_r²SCAN": {"bader_charge_without_and_with_the_hole_e": [-0.67, -0.07], "species'_gain_of_bader_electrons_with_the_hole": 0.65, "correction_for_the_hole's_images_already_included_eV": -0.02}}, {"line": "W 4f7/2", "atom": "W4", "which_is": "surface W bonded to 10 W, and to Cl and Ti of the species", "atoms_like_it_with_itself": 2, "bond_lengths_ang": {"W": "2.70 to 3.21", "species Cl": [2.57], "species Ti": [2.96]}, "height_over_the_clean_face's_outermost_heavy_atom_ang": 0.1, "binding_energy_eV": {"r²SCAN": 31.34, "RPBE": 31.34, "PBEsol": 31.35}, "shifts": [{"from": "the substrate's own line", "eV": {"r²SCAN": -0.05, "RPBE": -0.05, "PBEsol": -0.04}, "initial-state_part_in_r²SCAN_eV": 0.09, "final-state_part_in_r²SCAN_eV": -0.14}], "in_r²SCAN": {"bader_charge_without_and_with_the_hole_e": [0.19, -0.41], "correction_for_the_hole's_images_already_included_eV": 0.0}}, {"line": "W 4f7/2", "atom": "W5", "which_is": "surface W bonded to 10 W, and to Cl of the species", "atoms_like_it_with_itself": 6, "bond_lengths_ang": {"W": "2.68 to 3.18", "species Cl": [2.59]}, "height_over_the_clean_face's_outermost_heavy_atom_ang": 0.0, "binding_energy_eV": {"r²SCAN": 31.22, "RPBE": 31.22, "PBEsol": 31.23}, "shifts": [{"from": "the substrate's own line", "eV": {"r²SCAN": -0.17, "RPBE": -0.17, "PBEsol": -0.16}, "initial-state_part_in_r²SCAN_eV": 0.04, "final-state_part_in_r²SCAN_eV": -0.21}], "in_r²SCAN": {"bader_charge_without_and_with_the_hole_e": [0.14, -0.42], "range_of_the_like_atoms'_initial-state_shifts_from_this_one_eV": [-0.08, 0.0], "correction_for_the_hole's_images_already_included_eV": 0.0}}, {"line": "W 4f7/2", "atom": "W6", "which_is": "surface W bonded to 10 W, and to Ti of the species", "atoms_like_it_with_itself": 2, "bond_lengths_ang": {"W": "2.67 to 3.20", "species Ti": [2.63]}, "height_over_the_clean_face's_outermost_heavy_atom_ang": 0.0, "binding_energy_eV": {"r²SCAN": 30.84, "RPBE": 30.88, "PBEsol": 30.89}, "shifts": [{"from": "the substrate's own line", "eV": {"r²SCAN": -0.55, "RPBE": -0.51, "PBEsol": -0.5}, "initial-state_part_in_r²SCAN_eV": -0.49, "final-state_part_in_r²SCAN_eV": -0.06}], "in_r²SCAN": {"bader_charge_without_and_with_the_hole_e": [-0.18, -0.81], "correction_for_the_hole's_images_already_included_eV": 0.0}}], "agreement_of_the_functionals": {"shifts_whose_sign_they_agree_on": 5, "shifts_whose_sign_they_disagree_on": 0, "other_shifts_within_0.1_eV_of_zero_in_one_or_more": 1, "their_mean_span": "0.13 eV, or 7% of the shifts' mean size"}, "clean_face's_top_atoms'_binding_energies_in_r²SCAN_eV": ["W bonded to 10 W, 0.0 Å deep: 31.16", "W bonded to 14 W, 2.2 Å deep: 31.40"], "structure": {"about": "In Å, with z along the outward normal. The atoms with lines are numbered, and the rest of the species and the slab's nearest atoms follow.", "cell_ang": [[10.951, 0.0, 0.0], [-3.65, 10.325, 0.0], [0.0, 0.0, 20.0]], "atoms": ["Ti1 0.00 0.00 0.00", "Cl2 4.88 0.37 -0.14", "Cl3 -1.86 1.27 0.62", "W4 -1.85 1.23 -1.95", "W5 -2.80 3.86 -2.05", "W6 0.91 1.29 -2.10", "Cl -1.27 4.72 -0.14", "Cl 1.81 -1.33 0.63", "W 0.04 3.83 -2.04", "W 3.59 1.31 -2.04", "W 1.78 -1.33 -1.95", "W 4.58 -1.35 -2.05", "W -0.95 6.46 -2.05", "W 6.40 1.26 -2.05", "W -0.93 -1.32 -2.09", "W 1.82 2.57 -4.26", "W -1.84 5.14 -4.21", "W -0.01 -0.02 -4.25", "W -3.65 2.55 -4.23", "W -5.48 3.87 -2.07", "W -3.70 6.45 -2.07", "W -2.76 -0.02 -4.23", "W -0.93 2.56 -4.22", "W 2.73 -0.02 -4.22", "W -4.58 5.13 -4.23", "W 2.72 3.84 -2.10", "W -3.63 -1.34 -2.07"]}, "run_times": ["the ground state of a slab in VASP, in PBEsol and then RPBE and then r²SCAN (69 atoms): 4,508 s on 16 vCPUs (AMD EPYC).", "a core hole of a slab in VASP, in PBEsol and then RPBE and then r²SCAN, 6 runs (69 atoms): 3,945 to 9,014 s each on 16 vCPUs (AMD EPYC, Intel Xeon)."]}